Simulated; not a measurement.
{"formula": "LiAlF4", "space_group": "C2/c", "property": "spin–orbit splittings at the band edges", "method": {"name": "r²SCAN with spin–orbit coupling", "program": "dft", "known_error": "In our tests on 11 semiconductors with no atom heavier than tellurium, r²SCAN's split-off energies were typically 5% under the measured ones (in Carrier and Wei, arXiv:cond-mat/0403409), while its gaps are usually too narrow, and its spin splittings have had only one test against measurement (Sakano et al., arXiv:1205.3005)."}, "notes": ["The bands, and so the gap, were made self-consistent with spin–orbit coupling, with no atom moved.", "The crystal has an inversion, which with time reversal keeps every level twofold, so no band's spins are split.", "The remaining notes are on the crystal's structure and ground state.", "The gap of a halide in r²SCAN is typically 25 to 35% too narrow, by our tests."], "structure": {"cell": {"a": 11.322, "b": 4.822, "c": 5.154, "beta": 89.79}, "sites": [["Li", "4e", 0, -0.0259, 0.25], ["Al", "4c", 0.25, 0.25, 0], ["F", "8f", 0.0991, 0.1448, 1.0121], ["F", "8f", 0.2159, 0.4647, 0.7194]], "relaxed_in": "r²SCAN", "starting_structure": "a calculated one from the Alexandria database"}, "values": {"r²SCAN_gap_without_the_coupling_eV": 8.52, "r²SCAN_gap_with_the_coupling_eV": 8.52, "valence_top_at": "Γ", "conduction_bottom_at": "Γ", "valence_spin_splitting_meV": 0, "valence_spin_splitting_coefficient_α_eV_Å": 0, "conduction_spin_splitting_meV": 0, "conduction_spin_splitting_coefficient_α_eV_Å": 0}, "ground_state": {"method": "r²SCAN", "program": "dft", "energy_above_hull_meV_per_atom": 13, "magnetic_order": "none"}, "notes_on_the_results": {"notes": ["Without the coupling, neither edge is a threefold level that lies clear of the other bands, so no split-off energy is given."]}, "run_times": {"this_property": ["r²SCAN+SOC single point with band energies (12 atoms, 72 k-points, with a search for the band edges over many further k-points): 9 s on 16 vCPUs (Intel Xeon)."]}}